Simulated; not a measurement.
{"material": "amorphous SiO₂/largely crystalline HfO₂ with an oxide layer of 75% Ga and 25% Ge", "family": "dipole layers between amorphous silica and largely crystalline hafnia", "design": {"dopant": "Ge", "codopant": "Ga", "share": 75}, "added_cations_1e14_per_cm2": {"Ga": 5.44, "Ge": 1.81}, "method": "Learned potentials made this structure. NEP89 quenched the two films, and PET-MAD relaxed them, and then, with every mass set to 25 u, melted the middle of the stack at 5000 K, held it at 3200 K for 4.5 ps, cooled it to 1400 K in 9 ps and then to 100 K, and relaxed it. r²SCAN at 500 eV (PAW, Γ point, dipole correction) then relaxed it for up to 12 steps, towards 0.12 eV/Å. Atoms tagged 0 stayed where the potentials put them, and those tagged 2 moved as one body. The undoped stacks' and crystalline oxides' values were calculated beforehand in the DFT code, with the same PAW files. A threshold shift is the vacuum step of a blank, which is the same stack with a layer of HfO₂, less this stack's.", "check_against_measurements": "This method missed its check: for six elements, differences between mean shifts were 0.32 V off, where 0.25 was allowed and predicting no change gives 0.44. That supports a large change's direction, and not its size. The other quantities are unchecked. No measured shift was compared for Ga. No measured shift was compared for Ge.", "limits": "There is no silicon channel, gate metal or fixed charge, and the layer was put at the interface by hand. The potentials have no explicit long-range electrostatics. PET-MAD's energies favour large dipoles more than r²SCAN's do, so it probably exaggerates differences between layers. The slab's free faces can set its gap. The melt's height is fixed by an assumed volume for each oxide, which the added thickness mostly repeats.", "note": "This is one small glass. Its step scatters from glass to glass by 0.6 to 1.2 V, depending on the layer, so only the mean of many is a prediction. A state's shares are as the DFT code divides it among the atoms, and another division would give other shares.", "zero_of_the_shifts": "The blank only adds HfO₂ to HfO₂, which should shift nothing, yet its vacuum step lies 0.26 ± 0.05 V from that of the stack with no layer, for an unknown cause. So the zero of these shifts is unsure by about that much, and those from the blank were mostly more negative than the measured ones.", "threshold_shift_of_all_cells_V": {"mean": 0.175, "standard_error": 0.072, "cells": 128, "mean_from_the_stack_with_no_layer": 0.44}, "r2SCAN": {"vacuum_step_hafnia_less_silica_eV": -1.849, "slab_gap_eV": 3.657, "highest_filled_state_shares": {"O": 0.95, "Si": 0.0, "Hf": 0.01, "Ga": 0.04, "Ge": 0.0}, "lowest_empty_state_shares": {"O": 0.4, "Si": 0.0, "Hf": 0.6, "Ga": 0.0, "Ge": 0.0}, "threshold_shift_V": 0.329, "largest_force_left_eV_per_angstrom": 0.081, "dopants": {"Ga": {"effective_coordination_number": 3.87, "oxygen_bond_angstrom": 1.853, "share_of_its_oxygens_on_Si": 0.44, "share_of_its_oxygens_on_Hf": 0.44}, "Ge": {"effective_coordination_number": 3.99, "oxygen_bond_angstrom": 1.746, "share_of_its_oxygens_on_Si": 0.5, "share_of_its_oxygens_on_Hf": 0.25}}, "Si_O_Si_bridges": 42, "oxygens_on_one_Si": 12, "O_O_bonds": 0}, "structure_from_the_learned_potentials": {"cell_angstrom": [10.5, 10.5, 29.0], "elements": "O Si O Si O O O Si O O Si Si O O Si Si O Si O Si O O O O O O Si O O Si Si O Si O O O O O O O O O Si O Si Si Si Si O O O O O O O O Si Si O O O O Si Si O O Si O O O O Si O O Hf O Hf O O O O O O O Hf Hf O Hf O O O O O O O O O O O Hf O Hf O O O Hf Hf O Hf O Hf O O O O Hf O O O O O Hf Hf Hf O Hf O Hf O O O O O Hf Hf O Hf Hf Hf O Hf O Hf O O O Ga O Ge Ga Ga O O Ga O O O O O O Ge Ga O Ga O", "tags": "100110101110011100010110001110011100100000011001011110001000101100111110121121111111111222122111222222212111222122212121222111112221211222211122111111111111111111111", "positions_angstrom": [[6.029, 1.922, 12.677], [8.084, 5.656, 6.8], [2.458, 1.23, 7.996], [2.476, 3.513, 11.559], [4.299, 6.249, 10.116], [4.621, 7.228, 5.705], [2.329, 3.189, 10.001], [8.967, 0.831, 7.384], [4.911, 6.571, 12.8], [5.867, 8.256, 10.845], [0.736, 1.609, 15.379], [7.81, 8.662, 7.001], [7.625, 8.585, 8.634], [8.489, 6.721, 10.871], [4.517, 5.591, 11.587], [6.589, 9.215, 9.718], [8.011, 5.58, 8.428], [2.859, 3.557, 5.967], [8.404, 7.239, 6.473], [9.032, 7.933, 11.769], [5.014, 1.647, 7.442], [2.161, 6.327, 14.102], [0.96, 3.546, 12.112], [6.356, 9.006, 6.369], [0.539, 3.223, 8.164], [4.599, 8.04, 8.168], [5.263, 2.68, 11.451], [9.438, 4.403, 10.509], [7.755, 8.32, 12.771], [5.016, 5.669, 6.119], [3.93, 6.607, 8.594], [7.22, 10.155, 10.955], [1.24, 7.372, 9.465], [3.056, 4.954, 11.921], [9.648, 1.973, 6.435], [4.716, 5.544, 7.697], [0.635, 0.504, 11.049], [10.43, 6.488, 9.152], [6.643, 5.344, 6.035], [5.637, 10.237, 8.958], [2.336, 6.854, 8.352], [2.965, 3.714, 7.578], [6.07, 1.26, 8.589], [9.242, 2.286, 12.099], [6.518, 9.156, 12.069], [10.417, 3.417, 6.645], [4.815, 8.59, 6.639], [8.692, 0.209, 14.86], [9.85, 0.458, 8.678], [9.514, 9.086, 10.782], [7.202, 0.789, 14.743], [3.681, 2.448, 11.898], [1.543, 7.115, 11.008], [3.967, 4.629, 5.372], [7.546, 1.38, 7.942], [0.984, 8.976, 9.244], [5.817, 0.867, 13.888], [3.644, 0.997, 6.854], [3.87, 9.921, 6.424], [9.304, 4.615, 6.415], [3.616, 10.226, 17.547], [1.226, 3.705, 5.663], [9.081, 5.763, 9.684], [9.839, 3.801, 11.974], [8.76, 9.914, 6.596], [3.258, 1.998, 5.607], [10.478, 10.05, 9.884], [5.636, 9.869, 13.197], [5.763, 2.129, 9.972], [9.282, 4.678, 13.193], [9.358, 10.376, 13.403], [2.073, 2.758, 8.53], [8.431, 2.445, 19.978], [3.255, 9.084, 21.806], [8.341, 3.604, 18.201], [8.448, 7.828, 19.879], [1.502, 7.97, 22.092], [1.222, 5.242, 19.391], [1.615, 10.475, 19.381], [8.779, 5.418, 19.016], [10.192, 10.437, 17.799], [4.829, 7.716, 15.616], [4.99, 2.357, 19.906], [10.28, 2.863, 18.245], [3.328, 1.068, 19.485], [2.997, 6.435, 19.501], [4.953, 10.238, 19.713], [10.253, 0.057, 23.195], [8.502, 4.154, 23.621], [5.001, 4.154, 23.628], [7.584, 6.445, 14.915], [8.504, 1.348, 23.57], [1.505, 9.408, 23.619], [5.04, 7.422, 19.842], [2.811, 8.733, 13.229], [10.044, 6.389, 15.376], [10.252, 9.084, 21.805], [8.501, 9.406, 23.621], [5.002, 6.597, 23.571], [3.254, 5.304, 23.197], [10.25, 1.307, 21.61], [3.255, 0.053, 23.197], [1.5, 6.598, 23.564], [8.577, 10.491, 19.662], [1.499, 1.35, 23.567], [10.353, 1.213, 19.452], [10.312, 6.634, 19.513], [1.712, 5.456, 16.879], [6.753, 0.055, 23.197], [3.255, 3.834, 21.806], [8.501, 2.719, 22.095], [6.738, 2.253, 17.903], [6.749, 3.835, 21.807], [3.254, 1.307, 21.615], [5.003, 9.405, 23.624], [1.682, 3.745, 17.933], [6.747, 6.558, 21.615], [1.482, 7.724, 20.069], [6.75, 9.086, 21.805], [1.696, 2.467, 19.865], [10.252, 6.556, 21.611], [8.501, 7.97, 22.095], [6.751, 5.303, 23.199], [1.502, 9.289, 17.569], [5.476, 4.785, 16.436], [4.995, 8.811, 18.191], [10.096, 7.67, 13.003], [6.926, 6.425, 19.488], [1.505, 4.156, 23.621], [3.254, 6.558, 21.613], [5.006, 1.348, 23.573], [3.402, 2.305, 17.629], [8.504, 6.595, 23.565], [5.113, 3.623, 17.938], [8.652, 9.192, 18.125], [10.254, 3.832, 21.806], [5.003, 7.967, 22.096], [1.504, 2.718, 22.093], [10.254, 5.304, 23.194], [10.32, 7.924, 17.988], [6.722, 0.974, 19.487], [3.125, 7.861, 18.123], [5.002, 2.717, 22.097], [6.751, 1.309, 21.613], [1.034, 1.476, 13.776], [6.598, 7.338, 17.703], [8.826, 4.975, 14.9], [5.531, 4.292, 11.456], [10.375, 1.036, 12.536], [1.548, 7.558, 12.742], [6.075, 6.443, 16.005], [1.275, 2.955, 16.037], [3.578, 4.68, 18.711], [3.92, 7.546, 14.027], [6.744, 9.949, 17.955], [8.483, 3.999, 16.318], [1.478, 8.239, 15.909], [1.679, 0.432, 16.089], [8.691, 9.249, 15.674], [6.473, 4.591, 19.039], [1.3, 6.536, 15.619], [8.926, 7.728, 14.618], [9.642, 1.302, 15.582], [3.452, 0.994, 16.208], [4.611, 1.205, 14.892]]}, "structure_after_r2SCAN": {"cell_angstrom": [10.5, 10.5, 29.0], "elements": "O Si O Si O O O Si O O Si Si O O Si Si O Si O Si O O O O O O Si O O Si Si O Si O O O O O O O O O Si O Si Si Si Si O O O O O O O O Si Si O O O O Si Si O O Si O O O O Si O O Hf O Hf O O O O O O O Hf Hf O Hf O O O O O O O O O O O Hf O Hf O O O Hf Hf O Hf O Hf O O O O Hf O O O O O Hf Hf Hf O Hf O Hf O O O O O Hf Hf O Hf Hf Hf O Hf O Hf O O O Ga O Ge Ga Ga O O Ga O O O O O O Ge Ga O Ga O", "tags": "100110101110011100010110001110011100100000011001011110001000101100111110121121111111111222122111222222212111222122212121222111112221211222211122111111111111111111111", "positions_angstrom": [[6.144, 1.914, 12.612], [8.084, 5.656, 6.8], [2.458, 1.23, 7.996], [2.534, 3.47, 11.55], [4.321, 6.247, 10.112], [4.621, 7.228, 5.705], [2.393, 3.139, 9.996], [8.967, 0.831, 7.384], [4.959, 6.523, 12.808], [5.894, 8.233, 10.828], [0.828, 1.509, 15.235], [7.81, 8.662, 7.001], [7.625, 8.585, 8.634], [8.509, 6.664, 10.858], [4.556, 5.569, 11.569], [6.591, 9.216, 9.708], [8.011, 5.58, 8.428], [2.859, 3.557, 5.967], [8.404, 7.239, 6.473], [9.073, 7.899, 11.706], [5.014, 1.647, 7.442], [2.244, 6.215, 14.036], [1.001, 3.5, 12.058], [6.356, 9.006, 6.369], [0.539, 3.223, 8.164], [4.599, 8.04, 8.168], [5.321, 2.676, 11.43], [9.49, 4.332, 10.373], [7.804, 8.281, 12.724], [5.016, 5.669, 6.119], [3.93, 6.607, 8.594], [7.234, 10.148, 10.942], [1.243, 7.374, 9.452], [3.1, 4.919, 11.894], [9.648, 1.973, 6.435], [4.716, 5.544, 7.697], [0.698, 0.473, 10.98], [10.43, 6.488, 9.152], [6.643, 5.344, 6.035], [5.637, 10.237, 8.958], [2.336, 6.854, 8.352], [2.965, 3.714, 7.578], [6.07, 1.26, 8.589], [9.289, 2.238, 11.996], [6.562, 9.122, 12.042], [10.417, 3.417, 6.645], [4.815, 8.59, 6.639], [8.78, 0.112, 14.744], [9.85, 0.458, 8.678], [9.502, 9.075, 10.73], [7.301, 0.72, 14.66], [3.751, 2.425, 11.903], [1.594, 7.1, 10.979], [3.967, 4.629, 5.372], [7.546, 1.38, 7.942], [0.984, 8.976, 9.244], [5.927, 0.851, 13.806], [3.644, 0.997, 6.854], [3.87, 9.921, 6.424], [9.304, 4.615, 6.415], [3.723, 9.979, 17.23], [1.226, 3.705, 5.663], [9.096, 5.733, 9.654], [9.893, 3.744, 11.834], [8.76, 9.914, 6.596], [3.258, 1.998, 5.607], [10.479, 10.041, 9.853], [5.685, 9.842, 13.169], [5.788, 2.137, 9.952], [9.313, 4.68, 12.982], [9.416, 10.314, 13.276], [2.073, 2.758, 8.53], [8.542, 2.173, 19.655], [3.384, 8.814, 21.474], [8.447, 3.336, 17.895], [8.59, 7.535, 19.581], [1.631, 7.7, 21.76], [1.399, 4.931, 19.309], [1.737, 10.253, 19.123], [8.909, 5.125, 18.735], [10.286, 10.18, 17.556], [4.94, 7.636, 15.583], [5.115, 2.109, 19.582], [10.387, 2.614, 17.963], [3.473, 0.796, 19.176], [3.132, 6.188, 19.181], [5.06, 9.975, 19.377], [10.382, -0.213, 22.862], [8.631, 3.884, 23.288], [5.13, 3.884, 23.296], [7.624, 6.318, 14.668], [8.633, 1.078, 23.237], [1.634, 9.138, 23.286], [5.174, 7.142, 19.478], [2.882, 8.682, 13.191], [10.056, 6.246, 15.219], [10.381, 8.814, 21.473], [8.63, 9.136, 23.288], [5.131, 6.327, 23.239], [3.383, 5.034, 22.864], [10.379, 1.037, 21.278], [3.384, -0.217, 22.865], [1.629, 6.328, 23.231], [8.658, 10.219, 19.39], [1.628, 1.08, 23.235], [10.439, 0.96, 19.154], [10.467, 6.32, 19.178], [1.594, 5.402, 16.896], [6.882, -0.215, 22.865], [3.384, 3.564, 21.474], [8.63, 2.449, 21.762], [6.844, 1.989, 17.574], [6.878, 3.565, 21.475], [3.383, 1.037, 21.282], [5.132, 9.135, 23.292], [1.799, 3.515, 17.773], [6.876, 6.288, 21.283], [1.598, 7.486, 19.72], [6.879, 8.816, 21.472], [1.81, 2.224, 19.561], [10.381, 6.286, 21.278], [8.63, 7.7, 21.762], [6.88, 5.033, 22.866], [1.588, 9.054, 17.376], [5.494, 4.596, 16.085], [5.112, 8.523, 17.782], [10.157, 7.635, 12.919], [7.065, 6.147, 19.176], [1.634, 3.886, 23.288], [3.383, 6.287, 21.281], [5.135, 1.078, 23.241], [3.497, 2.07, 17.391], [8.633, 6.325, 23.232], [5.229, 3.362, 17.562], [8.743, 8.919, 17.868], [10.383, 3.562, 21.473], [5.132, 7.697, 21.763], [1.633, 2.448, 21.761], [10.383, 5.034, 22.861], [10.418, 7.678, 17.708], [6.813, 0.702, 19.158], [3.227, 7.635, 17.823], [5.131, 2.447, 21.765], [6.88, 1.039, 21.281], [1.122, 1.39, 13.637], [6.813, 7.091, 17.405], [8.85, 4.859, 14.684], [5.581, 4.286, 11.438], [10.419, 0.997, 12.441], [1.603, 7.51, 12.713], [6.157, 6.242, 15.761], [1.408, 2.869, 15.834], [3.713, 4.455, 18.355], [3.938, 7.476, 14.014], [6.848, 9.698, 17.646], [8.494, 3.803, 16.027], [1.496, 8.111, 15.658], [1.73, 0.301, 15.92], [8.759, 9.131, 15.513], [6.584, 4.337, 18.656], [1.295, 6.39, 15.515], [8.967, 7.609, 14.471], [9.739, 1.2, 15.46], [3.501, 0.793, 15.961], [4.736, 1.257, 14.797]]}, "run_times": ["melt and quench of 2 cells with the learned potential PET-MAD, 64 runs (165 atoms): 2,608 to 5,691 s each on 4 vCPUs (AMD EPYC, Intel Xeon).", "r²SCAN relaxation, 128 runs (165 atoms): 103 to 816 s each on 16 vCPUs (AMD EPYC, Intel Xeon).", "HSE06 single point, 4 runs (165 atoms): 396 to 759 s each on 16 vCPUs (AMD EPYC)."]}